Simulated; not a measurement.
{"formula": "Sc3Ag2Zn3", "space_group": "P-62m", "property": "optical response and colour of a metal", "method": {"name": "r²SCAN", "program": "dft", "known_error": "In our tests on 21 metals, its reflectance near 633 nm missed the measured one by 4 percentage points in the median, but by 19 to 28 in copper, TiN and AuAl₂, and in an earlier test by 38 in VN."}, "notes": ["The spectrum is that of independent particles, without local fields or spin–orbit coupling. The free electrons' damping isn't calculated, but taken as 0.1 eV. The transitions between bands are smeared by 0.1 eV, and their lifetimes, which would smooth peaks and dips, are left out.", "A reflectance is a flat surface's at normal incidence, and the colour is that of its mirror reflection in daylight. They and ε are means over polarisations. The film is free-standing and has that mean ε, and the sunlight is AM1.5G. The sphere is far smaller than the wavelength, and a value for a range is a mean over photon energy.", "r²SCAN puts the filled d bands of Ag too high, so any transitions from them begin too low, in a true metal by some tenths of an eV.", "The lowest plasmon is taken as the first energy at which ε₁ rises through zero with an ε₂ under 2, or under 5 if that zero is sharp. The strongest peak of energy loss can lie far higher. Over 8 eV ε₁ often grazes zero, so the plasmon can be many eV wide, and another zero could have counted. Its energy hasn't been tested against measurement."], "values": {"unscreened_plasma_energy_of_free_electrons_eV": 4.13, "least_unscreened_plasma_energy_over_polarisations_eV": 2.91, "polarisation_of_plasmon_and_onset": "along c", "lowest_plasmon_eV": 12.24, "interband_onset_eV": null, "reflectance_percent": {"450 nm": 46, "550 nm": 59, "633 nm": 62, "650 nm": 61}, "permittivity_at_633_nm": {"ε1": -8.4, "ε2": 17}, "interband_ε2": {"0.5 eV": 77, "0.75 eV": 55, "1 eV": 28, "1.25 eV": 22, "1.5 eV": 20, "2 eV": 16, "3 eV": 8.3, "5 eV": 7.5}, "plasmonic_quality_−ε1/ε2_at_633_nm": 0.49, "colour_CIELAB": {"L*": 81, "a*": 0, "b*": 12, "C*": 12}, "sunlight_absorbed_by_an_opaque_piece_percent": 36, "daylight_through_a_10_nm_film_percent": 33, "width_of_hyperbolic_range_eV": 0.0, "absorption_of_a_small_sphere_in_water_um2_per_um3": {"400 to 700 nm": 25, "700 to 1350 nm": 5.6}, "mean_interband_ε2_from_800_to_2500_nm": 36}, "structure": {"cell": {"a": 6.91, "c": 3.664}, "sites": [["Sc", "3f", 0.3887, 0, 0], ["Ag", "2d", "1/3", "2/3", 0.5], ["Zn", "3g", 0.775, 0, 0.5]], "relaxed_in": "r²SCAN", "starting_structure": "a guess, made by putting other elements into a known structure and scaling its cell"}, "ground_state": {"method": "r²SCAN", "program": "dft", "energy_above_hull_meV_per_atom": 150, "magnetic_order": "none"}, "notes_on_the_results": {"notes": ["The free electrons' plasma energy is 4.13 eV (2.9 across c and 5.9 along c). The plasmon is given for light polarised along c, where the crystal conducts best. That polarisation's ε₁ first rises through zero at 2.77 eV, but with an ε₂ of 6.8 that is too damped to count as a plasmon. The lowest zero that is sharp, or has little loss, is the plasmon at 12.24 eV.", "Up to 8 eV, the mean ε₂ of the transitions between bands has a local peak of 9.9 at 4.6 eV. For light polarised along c, the ε₂ of the transitions between bands is already over 1 at 0.3 eV, the lowest energy that is looked at, so no onset is given. A clear window, in which it stays under 1 just above the plasmon, is looked for only where the plasmon lies under 5 eV.", "At 633 nm, depending on the polarisation, it reflects 65% across c and 58% along c, a contrast of 7 points.", "Between 0.5 and 5 eV, a small sphere of it in water absorbs with its most prominent peak at 3.63 eV, where its cross-section for each volume is 51 μm² per μm³ and ε is −1.2 + 5.9i for the polarisation that absorbs most. By 5 eV that cross-section has risen further, to 74. The sphere's plasmon needs ε₁ near −3.5 and a small ε₂.", "From 2.78 eV to 3.34 eV, ε₁ is negative for one polarisation and positive for another, and that is the widest of several such stretches. But to count as hyperbolic it has to be larger in size than ε₂ in both, and no such range is 0.05 eV wide. Within that stretch it comes nearest at 2.92 eV, where ε is −3.7 + 8.8i across c and 1.4 + 8.1i along c."]}, "run_times": {"this_property": ["r²SCAN single point with independent-particle optics (8 atoms, 588 k-points, 117 bands, k·p interpolation between the k-points): 70 s on 4 vCPUs (AMD EPYC)."]}}